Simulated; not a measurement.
{"formula": "Y2BiS", "space_group": "R-3m", "property": "relaxed structure and formation energy", "method": {"name": "r²SCAN+rVV10", "program": "dft"}, "notes": ["A learned potential took the relaxation's first steps, and DFT finished it. No distortion of lower symmetry was looked for, except any that an order of spins or orbitals brings, so the crystal may be unstable against one.", "The values with spin–orbit coupling rest on a further run, with no atom moved. All the others leave it out.", "The hull is built from a list of measured and predicted phases of these elements, in the same method. Most of those were relaxed by a learned potential and then loosely by DFT, which in a few left the potential's cell as it was.", "In our tests the cohesive energies of 22 transition metals missed by 0.4 eV per atom on average, and a compound carries its elements' errors in proportion.", "Without spin–orbit coupling, which lowers free atoms of Tl, Pb, Bi and Po, the cohesive energy is too high.", "The states at the Fermi level are averaged over about 0.1 eV.", "The formation energy is relative to hcp Y (ferromagnetic in r²SCAN+rVV10, unlike the real metal; the moments lower that metal by about 40 meV per Y atom), rhombohedral Bi and orthorhombic S₈.", "Our list of phases has no other structure of this formula, so none was compared."], "values": {"formation_energy_eV_per_atom": -1.645, "energy_above_hull_meV_per_atom": 80, "cohesive_energy_eV_per_atom": 5.22, "band_gap_eV": 0.0, "states_at_fermi_level_per_eV_per_atom": 0.42, "unenhanced_sommerfeld_coefficient_mJ_per_K2_per_mol_of_atoms": 0.98, "density_g_per_cm3": 6.76, "volume_Å3_per_atom": 25.71, "magnetic_order": "none", "formation_energy_with_spin_orbit_eV_per_atom": -1.636, "band_gap_with_spin_orbit_eV": 0.0, "states_at_fermi_level_with_spin_orbit_per_eV_per_atom": 0.43, "dimensions_of_bonding": 3, "is_polar": false, "nearest_neighbours_Å": {"Y–S": 2.83, "Y–Bi": 3.08}, "neighbours": {"Y": "3 S at 2.83 Å and 3 Bi at 3.08 Å", "Bi": "6 Y at 3.08 Å [octahedron, angles 85 to 95°]", "S": "6 Y at 2.83 Å [SY₆ octahedron, angles 86 to 94°]"}, "shortest_distances_of_other_pairs_Å": {"Y–Y": 3.85}, "lowest_mixture_of_other_formulas": [{"formula": "YBi", "space_group": "Fm-3m", "share_of_atoms": 0.5, "formation_energy_eV_per_atom": -1.141, "structure_is_from": "the Materials Project"}, {"formula": "YS", "space_group": "Fm-3m", "share_of_atoms": 0.5, "formation_energy_eV_per_atom": -2.308, "structure_is_from": "the Materials Project"}], "energy_above_that_mixture_meV_per_atom": 80}, "structure": {"cell": {"a": 4.153, "c": 20.651}, "sites": [["Y", "6c", 0, 0, 0.2397], ["Bi", "3a", 0, 0, 0], ["S", "3b", 0, 0, 0.5]], "relaxed_in": "r²SCAN+rVV10", "before_relaxation": {"source": "a calculated one from the Alexandria database", "space_group": "R-3m", "cell": {"a": 4.163, "c": 20.956}, "sites": [["Y", "6c", 0, 0, 0.2384], ["Bi", "3a", 0, 0, 0], ["S", "3b", 0, 0, 0.5]]}}, "notes_on_the_results": {"notes": ["Through its 3 S, Y shares edges with 3 Y, and corners with 9 Y (Y–S–Y 94 to 180°). That count leaves out Bi.", "The relaxed crystal is itself among the listed phases, one built by analogy with a form of Y₂PS.", "No lower state came from starting with parallel spins."], "on_the_method": {"known_error": "On compounds with a large volume per atom in our tests, it missed measured formation enthalpies by 0.06 eV per atom and volumes by 1.7% on average. Its competing phases and elements may have used any of our builds. Put on one zero, their energies agreed within 0.13 meV per atom in nine of ten, but about one magnetic run in fifty ended in another state."}}, "run_times": {"relaxation_and_ground_state": ["The learned potential PET-MAD, first guess at the structure, which DFT may not use (4 atoms): 12 s on 4 vCPUs (AMD EPYC).", "r²SCAN+rVV10 single point, 4 runs (4 atoms): from 4 s (338 k-points, light settings) to 8 s (338 k-points, spin-polarised, light settings) on 4 vCPUs (AMD EPYC), summing to 27 s.", "r²SCAN+rVV10 relaxation (4 atoms, 392 k-points, 5 steps): 8 s on 4 vCPUs (AMD EPYC).", "r²SCAN+rVV10 relaxation (4 atoms, 2,048 k-points, 4 steps): 9 s on 16 vCPUs (AMD EPYC).", "r²SCAN+rVV10 single point with band energies (4 atoms, 500 k-points, bands at 213 k-points): 8 s on 4 vCPUs (AMD EPYC).", "r²SCAN+rVV10 single point with density of states (4 atoms, 1,372 k-points): 11 s on 4 vCPUs (AMD EPYC).", "r²SCAN+rVV10+SOC single point with density of states (4 atoms, 1,372 k-points): 15 s on 16 vCPUs (Intel Xeon).", "Together these used 11 vCPU-minutes."]}}